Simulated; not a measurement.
{"formula": "Ni3Se4O10Cl2", "space_group": "C2/m", "property": "a calculation that gave no result", "of": {"calculation": "magnetocrystalline anisotropy", "settings": {"functional": "r2SCAN", "self-consistent": false}}, "method": {"name": "magnetocrystalline anisotropy, for the crystal as relaxed in r²SCAN+U (U = 2.4 eV on Ni)", "program": "dft"}, "notes": ["The remaining notes are on the crystal's structure and ground state.", "In our tests on oxides of divalent Mn or Ni, the gap in r²SCAN with a U was mostly too narrow, by up to 1.8 eV.", "r²SCAN+U can choose the wrong magnetic order, or give one to a crystal that really has none."], "structure": {"cell": {"a": 7.263, "b": 13.847, "c": 5.771, "beta": 106.79}, "sites": [["Ni", "2a", 0, 0, 0], ["Ni", "4h", 0, 0.1272, 0.5], ["Se", "8j", 0.1517, 0.338, 0.7769], ["Cl", "4i", 0.2031, 0, 0.7438], ["O", "4h", 0, 0.3879, 0.5], ["O", "8j", 0.1405, 0.1095, 0.2345], ["O", "8j", 0.1854, 0.2236, 0.7109]], "relaxed_in": "r²SCAN+U (U = 2.4 eV on Ni)", "starting_structure": "a calculated one from the Materials Project"}, "ground_state": {"method": "r²SCAN+U", "program": "dft", "energy_above_hull_meV_per_atom": 0, "magnetic_order": "ferrimagnetic"}, "notes_on_the_results": {"notes": ["The anisotropy is not settled, since the spins' response to spin–orbit coupling comes out unstable. An unstable response may be the method's fault, or the calculated collinear order may be no minimum."]}, "run_times": {"this_calculation": ["r²SCAN single point with force-theorem magnetic anisotropy, stopped by an error, 3 runs (19 atoms, 36 k-points, spin-polarised): 41 to 55 s each on 16 vCPUs (AMD EPYC), summing to 2.4 min."]}}